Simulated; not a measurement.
{"formula": "C13H17N5OS2Zn", "space_group": "P-1", "property": "orbital make-up of the electronic states", "method": {"name": "r²SCAN+rVV10, with Löwdin's projections of the states", "program": "our DFT code", "known_error": "In our tests on 61 crystals, our DFT code and VASP agreed within 0.05 eV on a centre and 1 point on a share nine times in ten, but another choice of orbitals often changes a share by 10 to 60% of itself, and typically moves a centre by 0.1 eV, or by 0.3 for an early metal's d and 0.7 for a metal's p."}, "notes": ["Our DFT code projects the states on free atoms' orbitals, made orthogonal by Löwdin's method, and our own script averages over energy, so counts and shares are approximate.", "A shell's centre is the mean energy of the middle 80% of its filled states, over all its element's atoms, and its marks are the means around their 10% and 90% points. Its count includes its share of the bonds, so a formally empty shell has one too.", "In our tests against measurement (in arXiv:1505.05245 and arXiv:2007.11150), r²SCAN put the d states of Zn and Cd 1.6 to 3.2 eV too high.", "Energies are from the valence-band top, and states are counted down to −12 eV, or −17 for Zn 3d. A shell may have gaps between its marks, so its centre is a mean and needn't be a level. Weight in a distant band can pull a mark far out, and the centre too.", "The shares of the highest filled and the lowest empty state are means over any states that are degenerate with them. Those within 0.3 eV can differ, since a flatter band nearby can outweigh that state.", "The rest of the states lies in shells that aren't named, such as most elements' outer s, or in no orbital, as between the atoms. Most metals' empty p shells aren't projected on, so their neighbours' counts and shares take in part of that weight.", "The remaining notes are on the crystal's structure and ground state.", "In a crystal of molecules, the gap in r²SCAN+rVV10 was typically 35 to 45% narrower than by G₀W₀ in our tests."], "caution": "Some of these results are doubtful; see the notes after them.", "structure": {"cell": {"a": 7.955, "b": 9.054, "c": 12.358, "alpha": 74.77, "beta": 74.22, "gamma": 71.04}, "sites": [["Zn", "2i", 0.2298, 0.1744, 0.2414], ["C", "2i", 0.0155, 0.442, 0.3633], ["C", "2i", 0.0707, 0.0489, 0.6825], ["C", "2i", 0.1204, 0.6303, 0.6553], ["C", "2i", 0.1517, 0.8716, 0.6921], ["C", "2i", 0.1921, 0.1932, -0.0015], ["C", "2i", 0.2513, 0.6089, 0.969], ["C", "2i", 0.2553, 0.749, 0.9929], ["C", "2i", 0.3166, 0.5992, 0.2967], ["C", "2i", 0.3139, 0.4603, 0.2547], ["C", "2i", 0.3891, 0.5383, 0.8864], ["C", "2i", 0.3986, 0.8134, 0.9328], ["C", "2i", 0.4538, 0.8786, 0.3883], ["C", "2i", 0.4727, 0.3896, 0.1696], ["O", "2i", 0.0725, 0.1299, 0.5663], ["N", "2i", 0.0399, 0.8016, 0.6541], ["N", "2i", 0.1797, 0.1551, 0.0987], ["N", "2i", 0.1855, 0.3926, 0.2845], ["N", "2i", 0.3608, 0.9812, 0.3326], ["N", "2i", 0.4699, 0.254, 0.1463], ["H", "2i", 0.0383, 0.4285, 0.6485], ["H", "2i", 0.0258, 0.8578, 0.5724], ["H", "2i", 0.0712, 0.9253, 0.2726], ["H", "2i", 0.0377, 0.3966, 0.4511], ["H", "2i", 0.1533, 0.5742, 0.7396], ["H", "2i", 0.1451, 0.0952, 0.7224], ["H", "2i", 0.1547, 0.8181, 0.7819], ["H", "2i", 0.1418, 0.5551, 1.0144], ["H", "2i", 0.149, 0.8082, 0.0559], ["H", "2i", 0.1933, 0.1455, 0.5356], ["H", "2i", 0.2464, 0.6066, 0.5908], ["H", "2i", 0.1926, 0.6426, 0.3569], ["H", "2i", 0.2917, 0.846, 0.6423], ["H", "2i", 0.3376, 0.6971, 0.2254], ["H", "2i", 0.388, 0.4288, 0.8669], ["H", "2i", 0.4087, 0.9226, 0.9479], ["H", "2i", 0.4319, 0.566, 0.3388], ["S", "2i", 0.2096, 0.2411, 0.8614], ["S", "2i", 0.4202, 0.2659, 0.535]], "relaxed_in": "r²SCAN+rVV10", "starting_structure": "a measured one from the Crystallography Open Database"}, "values": {"filled_shells": {"Zn 3d": {"electrons_per_atom": 9.9, "centre_eV": -4.76, "lower_mark_eV": -6.4, "upper_mark_eV": -2.9}, "C 2p": {"electrons_per_atom": 2.7, "centre_eV": -5.14, "lower_mark_eV": -9.1, "upper_mark_eV": -2.2}, "O 2p": {"electrons_per_atom": 4.7, "centre_eV": -3.93, "lower_mark_eV": -8.3, "upper_mark_eV": -1.1}, "N 2p": {"electrons_per_atom": 3.8, "centre_eV": -4.12, "lower_mark_eV": -8.4, "upper_mark_eV": -0.4}, "H 1s": {"electrons_per_atom": 0.7, "centre_eV": -5.64, "lower_mark_eV": -10.1, "upper_mark_eV": -2.5}, "S 3p": {"electrons_per_atom": 4.3, "centre_eV": -1.65, "lower_mark_eV": -5.4, "upper_mark_eV": -0.1}}, "shares_within_0.3_eV_of_the_valence_band_top_percent": {"S 3p": 59, "N 2p": 30, "C 2p": 4, "Zn 3d": 2, "H 1s": 1, "O 2p": 1, "the rest": 2}, "shares_within_0.3_eV_of_the_conduction_band_bottom_percent": {"C 2p": 57, "N 2p": 33, "H 1s": 5, "the rest": 4}, "shares_of_the_highest_filled_state_percent": {"S 3p": 53, "N 2p": 33, "C 2p": 4, "Zn 3d": 3, "H 1s": 3, "the rest": 3}, "shares_of_the_lowest_empty_state_percent": {"C 2p": 55, "N 2p": 35, "H 1s": 5, "the rest": 4}}, "ground_state": {"method": "r²SCAN+rVV10", "program": "our DFT code", "energy_above_hull_meV_per_atom": 204, "magnetic_order": "none"}, "notes_on_the_results": {"notes": ["What a shell has below the lowest energy that is counted, as in the 2s bands of N, O and F, is left out, so its count can be short. That limit may run through a band here, so the marks and centres of H 1s may depend on it.", "The remaining notes are on the crystal's structure and ground state.", "Its volume ends 7% smaller than in the measured structure from which it began. The calculation leaves out thermal and zero-point expansion."]}, "run_times": {"this_property": ["Our DFT code, r²SCAN+rVV10 single point with density of states (78 atoms, 36 k-points, 280-point k-mesh for the density of states): 6.0 min on 16 vCPUs (Intel Xeon)."]}}